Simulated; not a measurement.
{"formula": "LaIn(PO4)2", "space_group": "P-3", "property": "band gap under pressure", "method": {"name": "r²SCAN, from cells of slightly less and more volume with the shape and atoms relaxed, at 0 K", "program": "dft", "known_error": "In our tests of r²SCAN on nine mostly stiff crystals without moments, the gap's dE/d ln V was on average 1.0 eV from the measured one and its dE/dP 7 meV per GPa, though a soft crystal's error per GPa can be many times that."}, "notes": ["The remaining notes are on the crystal's structure and ground state.", "The gap in r²SCAN is typically 20 to 30% too narrow, by our tests."], "values": {"gap_slope_with_pressure_meV_per_GPa": 31.5, "gap_slope_with_log_volume_eV": -1.3, "least_direct_gap_slope_with_log_volume_eV": -1.64, "hydrostatic_bulk_modulus_GPa": 41.2}, "structure": {"cell": {"a": 5.008, "c": 7.201}, "sites": [["La", "1a", 0, 0, 0], ["In", "1b", 0, 0, 0.5], ["P", "2d", "1/3", "2/3", 0.2328], ["O", "2d", "1/3", "2/3", 0.0204], ["O", "6g", 0.0872, 0.3438, 0.2981]], "relaxed_in": "r²SCAN", "starting_structure": "a calculated one from the Alexandria database"}, "ground_state": {"method": "r²SCAN", "program": "dft", "energy_above_hull_meV_per_atom": 57, "band_gap_eV": 4.83, "magnetic_order": "none"}, "notes_on_the_results": {"notes": ["With 2% less and more volume (steps of 0.02 in ln V), and the shape and atoms relaxed, the pressure changes by +0.91 and −0.74 GPa, which is a bulk modulus of 41.2 GPa. Each 1% of volume changes a by 0.55% and c by −0.10%.", "The r²SCAN gap changes by +30 meV when squeezed and by −22 meV when stretched, so dE/d ln V is −1.30 eV and dE/dP is 31.5 meV per GPa.", "The least direct gap changes by +38 meV when squeezed and by −28 meV when stretched, so its dE/d ln V is −1.64 eV and its dE/dP is 39.8 meV per GPa."]}, "run_times": {"this_property": ["r²SCAN relaxation in a fixed cell, 7 runs (12 atoms, 288 k-points): from 7 s to 11 s (both of those: 5 steps) on 16 vCPUs, summing to 65 s.", "r²SCAN single point with band energies, 3 runs (12 atoms, 72 k-points, bands at 50 k-points): 10 to 20 s each on 4 vCPUs, summing to 45 s.", "Together these used 20 vCPU-minutes."]}}